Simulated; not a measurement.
{"formula": "TiRh3In2", "space_group": "P4/mmm", "property": "relaxed structure and formation energy", "method": {"name": "r²SCAN", "program": "dft", "known_error": "On alloys and other crystals with few anions or none in our tests, it missed measured formation enthalpies by 0.05 eV per atom and volumes by 1.5% on average. Its competing phases and elements may have used any of our builds. Put on one zero, their energies agreed within 0.13 meV per atom in nine of ten, but about one magnetic run in fifty ended in another state."}, "notes": ["A learned potential took the relaxation's first steps, and DFT finished it. No distortion of lower symmetry was looked for, except any that an order of spins or orbitals brings, so the crystal may be unstable against one.", "The hull is built from a list of measured and predicted phases of these elements, in the same method. Most of those were relaxed by a learned potential and then loosely by DFT, which in a few left the potential's cell as it was.", "In our tests the cohesive energies of 22 transition metals missed by 0.4 eV per atom on average, and a compound carries its elements' errors in proportion.", "The states at the Fermi level are averaged over about 0.1 eV.", "A label such as Rh1 counts that element's sites, in the structure's order.", "The formation energy is relative to ω-Ti (lower in r²SCAN than its usual form), fcc Rh and tetragonal In."], "values": {"formation_energy_eV_per_atom": -0.665, "energy_above_hull_meV_per_atom": 22, "cohesive_energy_eV_per_atom": 4.97, "band_gap_eV": 0.0, "states_at_fermi_level_per_eV_per_atom": 0.41, "unenhanced_sommerfeld_coefficient_mJ_per_K2_per_mol_of_atoms": 0.96, "density_g_per_cm3": 10.17, "volume_Å3_per_atom": 15.95, "magnetic_order": "none", "dimensions_of_bonding": 3, "is_polar": false, "nearest_neighbours_Å": {"Ti–Rh": 2.63, "Rh–In": 2.78}, "neighbours": {"Ti": "8 Rh at 2.63 Å, 4 Ti at 3.09 Å and 2 In at 3.29 Å", "Rh1": "8 In at 2.78 Å and 4 Rh at 3.09 Å", "Rh2": "4 Ti at 2.63 Å, 4 In at 2.85 Å and 5 Rh (1 at 2.93 and 4 at 3.09 Å)", "In": "8 Rh (4 at 2.78 and 4 at 2.85 Å), 4 In at 3.09 Å and 1 Ti at 3.29 Å"}, "lowest_mixture_of_other_formulas": [{"formula": "Rh2TiIn", "space_group": "I4/mmm", "share_of_atoms": 0.667, "formation_energy_eV_per_atom": -0.773, "structure_is_from": "OQMD"}, {"formula": "RhIn", "space_group": "Pm-3m", "share_of_atoms": 0.333, "formation_energy_eV_per_atom": -0.515, "structure_is_from": "the Materials Project"}], "energy_above_that_mixture_meV_per_atom": 22}, "structure": {"cell": {"a": 3.09, "c": 10.026}, "sites": [["Ti", "1a", 0, 0, 0], ["Rh", "1d", 0.5, 0.5, 0.5], ["Rh", "2h", 0.5, 0.5, 0.1461], ["In", "2g", 0, 0, 0.3283]], "relaxed_in": "r²SCAN", "before_relaxation": {"source": "a calculated one from the Alexandria database", "space_group": "P4/mmm", "cell": {"a": 3.099, "c": 10.218}, "sites": [["Ti", "1a", 0, 0, 0], ["Rh", "1d", 0.5, 0.5, 0.5], ["Rh", "2h", 0.5, 0.5, 0.1455], ["In", "2g", 0, 0, 0.3277]]}}, "notes_on_the_results": {"notes": ["Another structure of this formula, one from Alexandria in space group Cmmm, lies 12 meV per atom below the crystal. That structure has a formation energy of −0.678 eV per atom and 15.9 Å³ per atom, and is listed with 12 atoms in its primitive cell. On its own mesh of k-points, that structure's gap is zero in r²SCAN.", "No lower state came from starting with parallel or opposed spins."]}, "run_times": {"relaxation_and_ground_state": ["The learned potential PET-MAD, first guess at the structure, which DFT may not use (6 atoms): 11 s on 4 vCPUs (AMD EPYC).", "r²SCAN single point, 13 runs: from 4 s (6 atoms, 324 k-points, light settings) to 20 s (12 atoms, 200 k-points, spin-polarised, light settings) on 4 vCPUs (AMD EPYC), summing to 2.3 min.", "r²SCAN relaxation (6 atoms, 392 k-points, 6 steps): 18 s on 4 vCPUs (AMD EPYC).", "r²SCAN relaxation (6 atoms, 968 k-points, 4 steps): 10 s on 16 vCPUs (AMD EPYC).", "r²SCAN single point with band energies (6 atoms, 486 k-points, bands at 234 k-points): 18 s on 4 vCPUs (AMD EPYC).", "Together these used 15 vCPU-minutes."]}}